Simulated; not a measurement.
{"formula": "Sr3LaMn2W2O12", "space_group": "P1", "property": "orbital make-up of the electronic states", "method": {"name": "r²SCAN+U (U = 1.7 eV on Mn and 3 eV on W), with Löwdin's projections of the states", "program": "our DFT code", "known_error": "In our tests on eleven compounds of Cr to Ni, VASP's U, which acts on other orbitals than our DFT code's, gave the d states 1 to 9 points more of the valence edge, in one made the lowest empty state another band's, and moved the d states' centre up by up to 0.4 eV and the anion's p down by up to 0.6 in the five where those were compared, while another choice of orbitals often changes a share by 10 to 60% of itself."}, "notes": ["Our DFT code projects the states on free atoms' orbitals, made orthogonal by Löwdin's method, and our own script averages over energy, so counts and shares are approximate.", "A shell's centre is the mean energy of the middle 80% of its filled states, over all its element's atoms, and its marks are the means around their 10% and 90% points. Its count includes its share of the bonds, so a formally empty shell has one too.", "What a shell has below the lowest energy that is counted, as in the 2s bands of N, O and F, is left out, so its count can be short.", "Energies are from the valence-band top, and states are counted down to −12 eV. A shell may have gaps between its marks, so its centre is a mean and needn't be a level. Weight in a distant band can pull a mark far out, and the centre too.", "The U lowers the filled states of the shell that it acts on and raises the empty ones, so these figures depend on its size.", "The shares of the highest filled and the lowest empty state are means over any states that are degenerate with them. Those within 0.3 eV can differ, since a flatter band nearby can outweigh that state.", "The rest of the states lies in shells that aren't named, such as most elements' outer s, or in no orbital, as between the atoms. Most metals' empty p shells aren't projected on, so their neighbours' counts and shares take in part of that weight.", "The empty d shell of Sr is projected on for the shares, and not for the counts.", "The d shells of Sr and La are wide enough to take in part of the neighbours' states, so their weight in the filled states can be too high.", "The f shell of La is empty in the free atom, so its count is mixed in from other states, and its weight in the filled states depends much on the projection.", "These states are calculated without spin–orbit coupling, which would split W 5d.", "The remaining notes are on the crystal's structure and ground state.", "The gap in r²SCAN+U may be too narrow, but a U on Mo or W can also open a gap in a crystal that is really a metal.", "The magnetic orders were compared without spin–orbit coupling, which is strong on W, and can change which is lowest.", "r²SCAN+U can choose the wrong magnetic order, or give one to a crystal that really has none."], "caution": "The crystal's structure or ground state is in some doubt; see the notes after the results.", "structure": {"cell": {"a": 5.673, "b": 5.705, "c": 8.063, "alpha": 90.16, "beta": 89.86, "gamma": 90.68}, "sites": [["Sr", "1a", 0, 0, 0], ["Sr", "1a", 0.0194, 0.0764, 0.4974], ["Sr", "1a", 0.5084, 0.5668, 0.4946], ["La", "1a", 0.5083, 0.5009, 0.006], ["Mn", "1a", 0.0082, 0.5382, 0.7461], ["Mn", "1a", 0.5085, 0.0341, 0.2504], ["W", "1a", 0.0109, 0.5376, 0.2497], ["W", "1a", 0.5071, 0.0374, 0.7474], ["O", "1a", 0.0924, 0.5533, 0.0033], ["O", "1a", 0.2006, 0.8121, 0.2829], ["O", "1a", 0.2348, 0.8446, 0.7152], ["O", "1a", 0.2915, 0.3341, 0.2784], ["O", "1a", 0.3196, 0.3123, 0.7162], ["O", "1a", 0.4392, 0.0584, 0.9839], ["O", "1a", 0.5809, 0.0219, 0.5167], ["O", "1a", 0.6951, 0.7625, 0.7918], ["O", "1a", 0.7208, 0.7372, 0.2055], ["O", "1a", 0.7765, 0.2385, 0.7888], ["O", "1a", 0.8055, 0.2738, 0.204], ["O", "1a", 0.9426, 0.5202, 0.4909]], "relaxed_in": "r²SCAN+U (U = 1.7 eV on Mn and 3 eV on W)", "starting_structure": "a calculated one from the Materials Project"}, "values": {"filled_shells": {"La 5d": {"electrons_per_atom": 1.1, "centre_eV": -4.81, "lower_mark_eV": -6.7, "upper_mark_eV": -2.9}, "La 4f": {"electrons_per_atom": 0.2, "centre_eV": -3.75, "lower_mark_eV": -5.9, "upper_mark_eV": -2.1}, "Mn 3d": {"electrons_per_atom": 5.2, "centre_eV": -3.18, "lower_mark_eV": -5.8, "upper_mark_eV": -1.0}, "W 5d": {"electrons_per_atom": 3.1, "centre_eV": -5.95, "lower_mark_eV": -7.1, "upper_mark_eV": -2.0}, "O 2p": {"electrons_per_atom": 5.1, "centre_eV": -4.37, "lower_mark_eV": -6.6, "upper_mark_eV": -2.6}}, "shares_within_0.3_eV_of_the_valence_band_top_percent": {"W 5d": 51, "O 2p": 38, "Mn 3d": 3, "Sr 4d": 3, "La 5d": 2, "La 4f": 1, "the rest": 3}, "shares_within_0.3_eV_of_the_conduction_band_bottom_percent": {"W 5d": 60, "O 2p": 24, "Sr 4d": 4, "Mn 3d": 3, "La 5d": 2, "La 4f": 2, "the rest": 5}, "shares_of_the_highest_filled_state_percent": {"W 5d": 50, "O 2p": 40, "Sr 4d": 2, "La 5d": 2, "La 4f": 1, "Mn 3d": 1, "the rest": 4}, "shares_of_the_lowest_empty_state_percent": {"W 5d": 58, "O 2p": 20, "Mn 3d": 7, "Sr 4d": 4, "La 5d": 3, "La 4f": 2, "the rest": 5}}, "ground_state": {"method": "r²SCAN+U", "program": "our DFT code", "energy_above_hull_meV_per_atom": 12, "magnetic_order": "antiferromagnetic"}, "notes_on_the_results": {"notes": ["The remaining notes are on the crystal's structure and ground state.", "The lowest calculated mixture of competing phases rests on the fitted energy of W, with which that metal's compounds are usually off by 0.1 eV for each of its atoms, and seldom by over 0.3. Alloys and other metal-rich compounds of W are left out in r²SCAN+U, and one of them might lower the mixture.", "The electrons with a U may settle in several states, and this is the lowest that a search found in this cell."]}, "run_times": {"this_property": ["Our DFT code, r²SCAN+U single point with density of states, 2 runs (40 atoms, 36 k-points, 7×7×7 k-mesh for the density of states, spin-polarised): 12 to 16 min each on 16 vCPUs (AMD EPYC).", "Of these, the runs added for the analysis of the shells (methods run: r²SCAN+U) used 4.4 vCPU-hours.", "Of these, the runs added for the analysis of the band edges (methods run: r²SCAN+U) used 3.3 vCPU-hours.", "A calculation may also rest on runs that weren't added for it."]}}